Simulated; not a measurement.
{"material": "amorphous Sb₄₂Se₅₈", "nominal_atomic_percent": {"Sb": 42.0, "Se": 58.0}, "how_its_cells_were_made": "A learned potential (a NEP) cooled 6 melts of about 100 atoms (starting temperature 1200 K) at 0.7 to 2.1 K/ps, under 0.3 GPa, and another, PET-MAD, annealed them. VASP, in r²SCAN+rVV10 without spin, then relaxed each glass's atoms and volume at 0 K. The melts were cooled under a load, which was chosen to bring six trial glasses near their measured densities. So fast a quench leaves more disorder than a real glass has, and the composition may really crystallise or unmix.", "remarks": ["Some of these results are doubtful; see the notes after them."], "cell": "Number 4 of 5. One cell's values scatter about the glass's.", "atoms_in_the_cell": {"Sb": 42, "Se": 58}, "structure": {"method": "A learned potential's quench, last relaxed in r²SCAN+rVV10 by our DFT code.", "cubic_cell_side_angstrom": 14.49, "positions_angstrom": {"Sb": [[6.21, 7.66, 3.09], [11.33, 12.93, 7.36], [7.45, 5.31, 11.76], [3.84, 9.2, 11.73], [1.29, 2.84, 14.09], [11.2, 6.38, 12.45], [12.33, 8.78, 5.1], [5.22, 12.29, 9.98], [8.52, 9.0, 6.12], [13.13, 6.33, 8.46], [2.33, 7.3, 8.84], [8.11, 0.3, 12.61], [5.39, 11.66, 14.19], [2.56, 7.75, 3.17], [5.09, 4.29, 0.67], [1.92, 10.75, 0.37], [0.44, 0.42, 11.05], [12.35, 13.52, 13.56], [0.88, 9.46, 10.27], [9.07, 5.38, 8.38], [0.97, 6.08, 4.99], [6.5, 4.16, 5.12], [11.94, 13.38, 3.01], [13.46, 2.51, 4.32], [7.73, 0.68, 6.91], [1.31, 12.3, 3.87], [6.49, 11.57, 4.32], [6.39, 8.46, 9.36], [1.35, 2.12, 7.43], [9.45, 2.01, 3.68], [9.8, 10.65, 2.01], [0.43, 6.76, 12.22], [8.67, 5.38, 1.27], [4.95, 3.87, 8.67], [10.41, 11.44, 10.86], [3.72, 13.7, 6.6], [11.97, 1.77, 8.68], [0.18, 10.91, 7.84], [11.72, 7.64, 0.56], [11.8, 2.14, 0.67], [4.4, 0.9, 13.0], [0.69, 6.18, 1.51]], "Se": [[11.38, 0.94, 5.15], [12.84, 1.94, 11.11], [9.01, 12.37, 12.94], [0.41, 14.3, 13.57], [6.38, 14.33, 0.08], [7.86, 3.52, 9.82], [1.11, 1.1, 5.06], [4.47, 5.77, 3.51], [2.76, 11.34, 5.79], [8.98, 11.46, 5.22], [13.69, 0.81, 2.19], [13.07, 6.55, 3.98], [5.62, 9.21, 5.22], [3.63, 12.48, 1.46], [3.27, 1.76, 0.86], [1.32, 4.16, 3.19], [3.59, 12.14, 12.17], [9.9, 0.5, 1.38], [7.2, 10.64, 1.89], [12.91, 11.89, 0.98], [2.94, 4.07, 6.85], [8.77, 7.19, 10.43], [5.98, 5.75, 7.16], [11.39, 4.02, 2.3], [3.88, 9.05, 0.13], [11.33, 4.67, 9.56], [12.88, 11.97, 11.61], [0.77, 10.01, 2.67], [10.81, 7.69, 6.9], [8.04, 10.25, 8.44], [6.07, 12.74, 7.1], [14.04, 8.55, 14.1], [13.56, 3.39, 7.21], [9.99, 8.44, 3.32], [0.76, 5.3, 9.67], [0.18, 8.62, 6.6], [12.07, 10.65, 8.32], [9.85, 13.57, 9.48], [9.98, 9.35, 14.2], [9.56, 4.42, 13.18], [2.32, 5.38, 14.02], [13.49, 14.19, 8.11], [3.97, 6.57, 10.76], [13.03, 8.14, 10.48], [5.42, 1.88, 7.0], [2.1, 2.45, 11.62], [13.43, 12.21, 4.9], [3.99, 9.93, 8.97], [3.11, 13.61, 9.12], [7.51, 0.27, 4.34], [6.44, 9.41, 11.78], [8.81, 3.26, 6.26], [7.36, 3.17, 1.62], [8.07, 6.09, 4.2], [5.56, 3.24, 12.73], [13.28, 4.91, 12.98], [6.31, 0.33, 10.74], [6.56, 6.51, 0.09]]}}, "density": {"method": "The volume that VASP's r²SCAN+rVV10 gave after the learned potential's quench.", "known_error": "It was about 4% under the measured density in 32 chalcogenide glasses and films.", "g_per_cm3": 5.29}, "thermal_conductivity": {"method": "Calculated by the harmonic theory of Allen and Feldman, in r²SCAN+rVV10 without spin, by our plane-wave PAW DFT code. That relaxed the cell's atoms again at its volume, to 0.003 eV/Å, and found its force constants by perturbation theory, at 300 eV and Γ. They were interpolated to 4×4×4 wavevectors, with the long-ranged forces of the Born charges. A mode's diffusivity sums its couplings to the others by the heat flux, and we gave that sum's delta function a Gaussian's standard deviation of 0.34 meV, which is four spacings of the lower half of the modes. The modes have Bose–Einstein statistics, and the structure is frozen at every temperature. Anharmonicity, the long free paths of sound waves, any electrons' heat and a film's interfaces are left out.", "known_error": "It usually reads low, and it failed its check on changes. For about 35 chalcogenide glasses and films at room temperature, it gave a median of about 0.75 of the measured value, and 0.6 to 1.15 for eight in ten. Most bulk selenides read about 0.7, as did Ge₂Sb₂Te₅, the best-measured film, while one laboratory's films and two Te-rich glasses mostly read high. It followed the changes among bulk Ge–Ga–Se glasses, but among like tellurides it did worse than assuming none. Other temperatures are unchecked, and many such glasses soften or crystallise below 600 K.", "at_300_k_w_per_m_k": 0.211, "along_x_y_and_z_at_300_k_w_per_m_k": [0.216, 0.195, 0.224], "by_temperature_w_per_m_k": {"100 K": 0.187, "150 K": 0.201, "200 K": 0.207, "250 K": 0.21, "300 K": 0.211, "400 K": 0.213, "500 K": 0.214, "600 K": 0.214}}, "dielectric_response": {"method": "Perturbation theory in r²SCAN+rVV10 by our DFT code, on one shifted k-point, with the ions' part from the harmonic modes at Γ. One soft mode can dominate that part in a cell.", "known_error": "These weren't checked against measurements, and defect levels in a quenched cell's gap can inflate them. In 99 chalcogenide cells the electronic constant was a median 6% above that of a method in VASP, and the static one 9%.", "electronic_dielectric_constant": 12.1, "static_dielectric_constant": 38.7, "mean_born_charges_e": {"Sb": 3.36, "Se": -2.43}}, "notes_on_the_results": {"remarks": ["3 of the 6 melts showed Bragg peaks at first, and ended amorphous only when cooled again, faster.", "1 of the 6 melts ended with crystallites or stacked layers, and is left out."]}, "run_times": ["r²SCAN+rVV10 relaxation, perturbation theory with a field and Allen–Feldman sums in our DFT code (100 atoms): 1,087 s on 16 vCPUs (AMD EPYC)."]}